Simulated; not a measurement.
{"formula": "K2PdBrCl3", "space_group": "Amm2", "property": "refractive index and optical absorption", "method": {"name": "r²SCAN+rVV10 by independent particles, moved to HSE06's gap, without excitons, local fields, phonons or spin–orbit coupling", "program": "dft", "known_error": "In our tests on 54 crystals with direct gaps over 1.2 eV, it missed the refractive index measured below the gap by 3% on average, while Abbe numbers were about a quarter too high, and absorption near the edge was often only half the measured."}, "notes": ["If this gap lies between the filled and the empty d levels of Pd, excitations within that shell can absorb light far below it.", "The onsets share the error of HSE06's gap. We have no test on such crystals, and in our tests on nine compounds of Pd, Pt or Ir without moments, none an oxide, fluoride or chloride, HSE06 missed the measured gap by 0.3 eV on average, either way.", "Coordinates of k are in the reciprocal axes of the conventional cell.", "The remaining notes are on the crystal's structure and ground state.", "In our tests on compounds of Rh, Ir, Pd, Pt or Au with oxygen or a halogen, the gap in r²SCAN+rVV10 was typically 30 to 50% narrower than HSE06's, which may itself be too wide."], "values": {"refractive_index_at_long_wavelengths": 1.77, "electronic_permittivity": 3.13, "refractive_index_at_589_nm": 1.82, "refractive_index_at_589_nm_by_polarisation": {"along a": 1.64, "along b": 1.88, "along c": 1.93}, "birefringence_at_long_wavelengths": 0.243, "birefringence_at_589_nm": 0.29, "abbe_number": null, "onset_of_direct_absorption_at_1_per_μm_eV": 3.82, "onset_above_band_gap_eV": 1.09, "onset_of_direct_absorption_at_10_per_μm_eV": 4.29, "direct_absorption_at_589_nm_per_μm": 0, "efficiency_of_an_ideal_solar_cell_0.5_μm_thick_by_direct_absorption_percent": 1.0}, "structure": {"cell": {"a": 4.062, "b": 10.299, "c": 9.721}, "sites": [["K", "4d", 0, 0.2394, 0], ["Pd", "2b", 0.5, 0, 0.2517], ["Br", "2b", 0.5, 0, 0.5024], ["Cl", "2b", 0.5, 0, 0.0113], ["Cl", "4e", 0.5, 0.2249, 0.2514]], "relaxed_in": "r²SCAN+rVV10", "starting_structure": "a calculated one from the Materials Project"}, "ground_state": {"method": "r²SCAN+rVV10", "program": "dft", "energy_above_hull_meV_per_atom": 1, "magnetic_order": "none"}, "notes_on_the_results": {"notes": ["Every transition is moved up by 1.22 eV, which makes the least direct gap 2.73 eV, as in HSE06. That is also its band gap.", "The transition across r²SCAN+rVV10's least direct gap, at the zone-boundary point k = (0, 1, 0), is forbidden or nearly so: its Kane energy 2|p|²/m is under 0.01 eV. The first transition at that point whose mean Kane energy is 1 eV or more lies 2.04 eV higher.", "Direct absorption that is under 1 per μm, but can still matter in a thick piece, begins at the least direct gap of 2.73 eV.", "Some polarisation reaches 1 per μm at 3.47 eV, and at 5.98 eV all of them do, a spread of 2.51 eV. By axis, it is first reached at 5.98 eV along a, 3.47 eV along b and 4.18 eV along c. In between, the strongest absorption falls back to 0.10 per μm, at 4.52 eV.", "Up to 10 eV, the mean ε₂, smoothed by 0.1 eV, has peaks of 1.0 at 4.3 eV, 4.1 at 4.8 eV, 3.2 at 5.8 eV and 2.8 at 6.5 eV.", "The mean index rises by 0.0394 from 656 to 486 nm, for an Abbe number of 20.8, which doesn't count, since the crystal absorbs at or near those wavelengths.", "Sunlight (AM1.5G) offers 3.7 mA/cm² above the band gap of 2.73 eV, of which a film 500 nm thick on a mirror, with no reflection at its front, absorbs 0.4. With only the radiative loss of a perfect absorber with that gap, a film's efficiency would be 1.0%."]}, "run_times": {"this_property": ["HSE06 single point with band energies (7 atoms, 54 k-points, bands at 6 k-points): 10 s on 16 vCPUs (AMD EPYC).", "r²SCAN+rVV10 single point with independent-particle optics (7 atoms, 80 k-points, 20-point k-mesh for the optics, 74 bands, k·p interpolation between the k-points): 32 s on 4 vCPUs (AMD EPYC).", "r²SCAN+rVV10 single point with independent-particle optics (7 atoms, 80 k-points, 1 k-point for the optics, 19 empty bands): 14 s on 4 vCPUs (AMD EPYC).", "Together these used 5.7 vCPU-minutes."]}}